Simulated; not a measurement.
{"formula": "NiFeGaO4", "space_group": "P4_122", "property": "Bader charges", "method": {"name": "r²SCAN+U (U = 2.4 eV on Ni and 2.5 eV on Fe), with Bader's analysis of the density", "program": "our DFT code", "known_error": "In our tests on over 100 crystals, our DFT code's and VASP's mean charges of an element differed by 0.01 e in the median, and by about 0.3 e at most, in perchlorates, where our DFT code's match a calculation with all the electrons."}, "notes": ["A Bader charge is not an oxidation state: in a salt it's usually smaller, and in an alloy it also counts how the atoms share the space.", "Our own script averages the atoms' charges, and gives any maximum of the density on a bond between two like atoms of a non-metal or metalloid to those atoms.", "The remaining notes are on the crystal's structure and ground state.", "In our tests on oxides, the gap in r²SCAN with a U missed measured ones by 0.5 eV on average, and was about as often too wide as too narrow.", "r²SCAN+U can choose the wrong magnetic order, or give one to a crystal that really has none."], "values": {"mean_charges_e": {"Ni": 1.32, "Fe": 1.94, "Ga": 1.93, "O": -1.3}, "mean_basin_volumes_Å3": {"Ni": 8.4, "Fe": 7.3, "Ga": 8.9, "O": 11.9}}, "structure": {"cell": {"a": 5.891, "c": 8.324}, "sites": [["Ni", "4a", 0, 0.2459, 0], ["Fe", "4b", 0.5, 0.2397, 0], ["Ga", "4c", 0.2518, 0.2518, 0.375], ["O", "8d", 0.0078, 0.2546, 0.7519], ["O", "8d", 0.2558, 0.4896, 0.993]], "relaxed_in": "r²SCAN+U (U = 2.4 eV on Ni and 2.5 eV on Fe)", "starting_structure": "a guess, made by putting other elements into another crystal's structure, and relaxing or resizing it with learned potentials"}, "ground_state": {"method": "r²SCAN+U", "program": "our DFT code", "energy_above_hull_meV_per_atom": 16, "magnetic_order": "antiferromagnetic"}, "run_times": {"this_property": ["Our DFT code, r²SCAN+U single point with Bader charges (56 atoms, 96 k-points, spin-polarised): 3.6 min on 16 vCPUs (AMD EPYC)."]}}